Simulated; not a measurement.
{"formula": "AlTaO4", "space_group": "Pbcn", "property": "barrier to an ion's migration", "of": {"ion": "O", "charge": -2, "mechanism": "vacancy", "path": "the easiest that leads in all three directions"}, "method": {"name": "r²SCAN in a supercell, on paths from nudged elastic bands in the learned potential PET-MAD", "program": "The DFT code, with UPET 0.3.1 and ASE 3.30 for the paths", "known_error": "For doubly charged ions in crystals without moments we have compared only four barriers with measurements, which plain r²SCAN missed by 0.1 to 0.3 eV, three of them too low."}, "notes": ["The barrier is the least energy, above the lowest form of one isolated vacancy, at which the hops that were found join into one network in three directions. The energy to make the vacancy, its binding to other defects, and zero-point motion are left out.", "The supercell has 96 atoms and repeats every 9.5 Å, with the crystal's lattice held. The vacancy is made by removing O²⁻, against a uniform background charge, so no polaron goes with it.", "The potential's own values come from structures that the learned potential PET-MAD relaxed and DFT didn't. The potential was trained on r²SCAN, and has no notion of charge.", "An element's sites are numbered in the order in which the structure lists them.", "Fixed settings of the search for hops, unless a run says otherwise: BFGS relaxes the defect's forms to 0.015 eV/Å or for 150 steps, whichever comes first. A band starts with 5 to 9 images between its ends, and has springs of 1 eV/Å² and the improved tangent. FIRE moves it to 0.3 eV/Å or for 25 steps, and then, with its top image climbing and looser limits for the others, to 0.04 eV/Å or for 80 steps. A band that passes a resting place is split there. A top image that hasn't settled is then moved on its own, by BFGS. A hop is given up if its ends relax to other places, if over 0.12 eV/Å is left on its top image, or if an atom jumps over 2.2 Å between images. In a larger cell BFGS relaxes each form and saddle to 0.01 eV/Å or for 110 steps, with a saddle kept from moving along its band. Any band still running 120 minutes into the search is stopped, and so is any relaxation at 180 minutes.", "Fixed settings of DFT's correction of a hop: it takes up to 10 quasi-Newton steps, which start from the potential's force constants and move no atom over 0.2 Å. They end once the next is predicted to change the energy by under 0.02 eV, or 0.06 after the last that is allowed, and that change is added. A saddle whose first forces reach 0.15 eV/Å (rms) is also tested by a step off it, if any step is left.", "The values leave out spin–orbit coupling.", "The remaining notes are on the crystal's structure and ground state.", "In a wide-gap oxide of Ti, V, Nb, Ta, Mo or W, the gap in r²SCAN is typically 0 to 15% below the measured edge of absorption, by our tests."], "caution": "Some of these results are doubtful; see the notes after them.", "values": {"barrier_in_all_three_directions_eV": 1.99, "hops_calculated_in_DFT": [{"between": "O1 and O2", "length_Å": 2.78, "saddle_above_the_lowest_form_eV": 1.8}, {"between": "O1 and O2", "length_Å": 2.63, "saddle_above_the_lowest_form_eV": 1.81}, {"between": "O2 and O2", "length_Å": 2.71, "direction": "in the bc plane", "saddle_above_the_lowest_form_eV": 1.99}, {"between": "O1 and O2", "length_Å": 2.89, "saddle_above_the_lowest_form_eV": 2.01}, {"between": "O1 and O2", "length_Å": 2.76, "direction": "along b", "saddle_above_the_lowest_form_eV": 2.15}, {"between": "O2 and O2", "length_Å": 2.56, "saddle_above_the_lowest_form_eV": 2.21}], "energy_above_the_lowest_form_eV": {"O1": 0.0, "O2": 0.37}, "neighbours_of_the_moving_ion": {"at_the_limiting_saddle": "1 Al at 1.77 Å and 1 Ta at 2.11 Å", "nearest_other_atom_there": "Al at 2.18 Å", "nearest_Al_there_had_they_not_moved": "1.58 Å", "nearest_Al_when_it_is_on_its_lattice_site": "2 at 1.88 to 1.92 Å"}, "by_the_learned_potential_alone": {"barrier_in_all_three_directions_without_size_correction_eV": 2.09, "energies_along_the_limiting_hop_without_size_correction_eV": [0.34, 0.83, 1.61, 2.09, 1.84, 1.01, 0.34], "limiting_hop_bows_by_Å": 0.3}}, "structure": {"cell": {"a": 4.473, "b": 11.286, "c": 4.759}, "sites": [["Al", "4c", 0, 0.0651, 0.25], ["Ta", "4c", 0, 0.3319, 0.25], ["O", "8d", 0.2261, 0.1873, 0.081], ["O", "8d", 0.2329, 0.0573, 0.5771]], "relaxed_in": "r²SCAN", "starting_structure": "a measured one from the Crystallography Open Database"}, "ground_state": {"method": "r²SCAN", "program": "dft", "energy_above_hull_meV_per_atom": 0, "magnetic_order": "none"}, "notes_on_the_results": {"notes": ["As the potential relaxes it in this supercell, without DFT, the vacancy is lowest at O1. It is 0.34 eV higher at O2.", "The path also needs 2 other kinds of hop, with lower saddles, which this calculation left to the potential.", "The barrier isn't corrected for the strain between the defect and its periodic copies, which is often worth 0.1 eV. The potential's correction, from a cell of 288 atoms (14.8 Å), wasn't applied, since its energies, on structures that it relaxed and DFT didn't, shift there against each other by up to 0.20 eV, which for an anion's vacancy may come from a change of its charge in the potential, and not from strain. By a sum over point charges, the charge's interaction with its copies makes the barrier too high by about 0.5 eV divided by the static permittivity, which wasn't calculated.", "On the potential's vacancy and saddle, r²SCAN found forces of 0.15 eV/Å (rms). Relaxing them in r²SCAN moved atoms by up to 0.03 Å. That took 1 step for the vacancy and 1 step for the saddle.", "The easiest path, which crosses the crystal in the ac plane, takes 1.38 eV with a size correction, by a calculation that rests partly on structures which only the potential relaxed.", "In the supercell the potential has 1.60 eV for the saddle that limits its own easiest path, and on the same structures, with no atom moved, a second potential, PET-OMat, has 1.57 eV.", "The search follows a limited number of forms and hops, and can miss a lower path. Of 21 candidate hops, 15 were followed to a saddle."]}, "run_times": {"this_property": ["The learned potential PET-MAD, relaxations and nudged elastic bands for a vacancy's hops (95 atoms, at least 15 paths, minima and saddles relaxed again with 287 atoms): 6.8 min on 16 vCPUs (Intel Xeon).", "The learned potential PET-MAD, finite-difference Hessian to precondition DFT's steps, 8 runs (95 atoms): 98 s to 1.9 min each on 4 vCPUs (AMD EPYC), summing to 14 min.", "r²SCAN single point, 17 runs (95 atoms, 1 k-point, charged cell): 14 to 31 s each on 4 vCPUs, summing to 5.0 min.", "Together these used 3.1 vCPU-hours."]}}